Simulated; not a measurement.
{"formula": "Cd(C4H3N2Cl)2(SCN)2", "space_group": "P-1", "property": "spin–orbit splittings at the band edges", "method": {"name": "r²SCAN with spin–orbit coupling", "program": "dft", "known_error": "In our tests on 11 semiconductors with no atom heavier than tellurium, r²SCAN's split-off energies were typically 5% under the measured ones (in Carrier and Wei, arXiv:cond-mat/0403409), while its gaps are usually too narrow, and its spin splittings have had only one test against measurement (Sakano et al., arXiv:1205.3005)."}, "notes": ["The bands, and so the gap, were made self-consistent with spin–orbit coupling, with no atom moved.", "The crystal has an inversion, which with time reversal keeps every level twofold, so no band's spins are split.", "Coordinates of k are in the reciprocal axes of the conventional cell.", "The remaining notes are on the crystal's structure and ground state.", "The gap in r²SCAN+rVV10 is typically 20 to 30% too narrow, by our tests."], "values": {"r²SCAN_gap_without_the_coupling_eV": 2.61, "r²SCAN_gap_with_the_coupling_eV": 2.61, "valence_top_at": "zone-boundary point k = (0.5, 0.5, 0)", "conduction_bottom_at": "zone-boundary point k = (0.5, 0, 0)", "valence_spin_splitting_meV": 0, "valence_spin_splitting_coefficient_α_eV_Å": 0, "conduction_spin_splitting_meV": 0, "conduction_spin_splitting_coefficient_α_eV_Å": 0}, "structure": {"cell": {"a": 5.637, "b": 6.65, "c": 11.056, "alpha": 77.33, "beta": 81.14, "gamma": 73.01}, "sites": [["Cd", "1a", 0, 0, 0], ["C", "2i", 0.0388, 0.5843, 0.2246], ["C", "2i", 0.1152, 0.4401, 0.3325], ["C", "2i", 0.3053, 0.7703, 0.2501], ["C", "2i", 0.3727, 0.6264, 0.3586], ["C", "2i", 0.406, 0.2247, 0.066], ["N", "2i", 0.1356, 0.75, 0.1848], ["N", "2i", 0.2438, 0.2086, 0.0167], ["N", "2i", 0.2756, 0.4604, 0.4006], ["H", "2i", 0.0957, 0.4337, 0.8299], ["H", "2i", 0.3858, 0.9037, 0.2163], ["H", "2i", 0.5052, 0.6459, 0.4138], ["S", "2i", 0.3717, 0.7559, 0.8627], ["Cl", "2i", -0.0048, 0.2205, 0.3795]], "relaxed_in": "r²SCAN+rVV10", "starting_structure": "a measured one from the Crystallography Open Database"}, "ground_state": {"method": "r²SCAN+rVV10", "program": "dft", "energy_above_hull_meV_per_atom": 349, "magnetic_order": "none"}, "notes_on_the_results": {"notes": ["Without the coupling, neither edge is a threefold level that lies clear of the other bands, so no split-off energy is given.", "The remaining notes are on the crystal's structure and ground state.", "Its volume ends 5% smaller than in the measured structure from which it began. The calculation leaves out thermal and zero-point expansion."]}, "run_times": {"this_property": ["r²SCAN single point (27 atoms, 24 k-points): 11 s on 4 vCPUs (AMD EPYC).", "r²SCAN single point (27 atoms, 120 k-points): 18 s on 16 vCPUs (AMD EPYC).", "r²SCAN single point with band energies, 2 runs (27 atoms, 24 k-points): 9 s (bands at 51 k-points) and 12 s (bands at 107 k-points) on 16 vCPUs (AMD EPYC).", "r²SCAN+SOC single point with band energies (27 atoms, 24 k-points, with a search for the band edges over many further k-points): 16 s on 16 vCPUs (AMD EPYC).", "Together these used 15 vCPU-minutes."]}}